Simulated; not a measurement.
{"formula": "CuFe2S3", "space_group": "Pnma", "property": "the elastic constants, and the bulk, shear and Young's moduli, in a hybrid", "method": {"name": "small strains in a hybrid, starting from the crystal as relaxed in HSEsol", "program": "dft", "run_in": "HSEsol", "as_run": ["The DFT code strained the relaxed crystal in HSEsol. Its stresses aren't corrected for its coarse k-mesh, since we make no such correction for a magnetic insulator."], "in_general": "The crystal is strained slightly along each independent direction, in the hybrid that relaxed it and its own magnetic order. Each cell's atoms are relaxed on a coarse k-mesh, and r²SCAN's change of stress on a fine one corrects for that, except in a magnetic or correlated insulator, or where a strain nearly closes r²SCAN's gap. The moduli are Hill's means at 0 K. The DFT code relaxes the crystal and each strained cell's atoms, and gives the stresses. Our own scripts combine them and fit the constants."}, "notes": ["The DFT code strained the relaxed crystal in HSEsol. Its stresses aren't corrected for its coarse k-mesh, since we make no such correction for a magnetic insulator."], "structure": {"cell": {"a": 6.221, "b": 11.063, "c": 6.449}, "sites": [["Cu", "4c", 0.1226, 0.25, 0.0835], ["Fe", "8d", 0.135, 0.0859, 0.5828], ["S", "4c", 0.2579, 0.25, 0.4122], ["S", "8d", 0.2331, 0.586, 0.4119]], "relaxed_in": "HSEsol", "starting_structure": "a measured one from the Crystallography Open Database"}, "values": {"bulk_modulus_in_GPa": 70, "shear_modulus_in_GPa": 24, "Young's_modulus_in_GPa": 64}, "notes_on_the_results": {"notes": ["Elastic constants in GPa (atoms relaxed under strains of about 1%, x along a and y in the plane of a and b): C₁₁ = 104, C₁₂ = 46.5, C₁₃ = 49.8, C₂₂ = 109, C₂₃ = 59.1, C₃₃ = 109, C₄₄ = 23.8, C₅₅ = 23.2, C₆₆ = 18.6.", "A polycrystal, by Hill's mean: bulk modulus 70.2 GPa, shear modulus 23.9 GPa, Young's modulus 64.5 GPa, Poisson's ratio 0.35."]}, "run_times": {"this_calculation": ["HSEsol relaxation in a fixed cell for the elastic constants, 7 runs (24 atoms, 18 k-points, spin-polarised): from 17 min (4 steps) to 84 min (6 steps) on 16 vCPUs, summing to 5.4 h."]}}